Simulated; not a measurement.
{"formula": "CdZnSe2", "space_group": "Pmn2_1", "property": "point defect", "of": {"defect": "Li on Zn's site"}, "method": {"name": "r²SCAN+rVV10 supercell at one k-point, searched from several starting structures in PBEsol, corrected for its size, and set against HSE06's band edges", "program": "VASP 6.6.1, with our DFT code for the band edges and the permittivity, and pydefect 0.10.1 for the correction", "known_error": "Twenty-four acceptors' levels were 0.26 eV from measured ones on average, and mostly too deep; formation energies were 0.5 eV off for Schottky and Frenkel pairs, nearly all in halides, and a like calculation of neutral oxygen vacancies was 0.8 eV off."}, "notes": ["Charges from +1 to −1 were calculated, in a supercell of 48 atoms whose images lie 9.9 Å apart. There, at one mean-value k-point, away from Γ, VASP relaxed ten defect structures with PBEsol, and then, with r²SCAN+rVV10, the best at each charge that the defect held. A relaxation stops, often at its first step in the second functional, once it is predicted to gain under 4 meV more in the first or 8 meV in the second, and that gain is counted. One that runs out of steps may have up to 50 meV left. The size correction (after Kumagai and Oba) uses a static permittivity of 9.4 to 9.8 by axis.", "Only the nearest neighbours are listed, so longer bonds may be left out.", "The remaining notes are on the crystal's structure and ground state.", "The gap in r²SCAN+rVV10 is typically 20 to 30% too narrow, by our tests."], "caution": "Some of these results are doubtful; see the notes after them.", "structure": {"cell": {"a": 4.119, "b": 7.26, "c": 6.751}, "sites": [["Cd", "2a", 0, 0.0935, 0], ["Zn", "2a", 0, 0.4228, 0.4973], ["Se", "2a", 0, 0.1042, 0.6106], ["Se", "2a", 0, 0.4351, 0.1325]], "relaxed_in": "r²SCAN+rVV10", "starting_structure": "a calculated one from the Alexandria database"}, "values": {"host_band_gap_eV": 1.85, "stable_charges": [0, -1], "transition_levels": [{"charges": "0/-1", "above_valence_band_eV": 0.07, "below_conduction_band_eV": 1.78, "kind": "shallow acceptor"}], "formation_energy_with_fermi_level_at_valence_band_top_eV": {"0": 0.88, "-1": 0.95}, "formation_energy_with_fermi_level_in_mid_gap_eV": 0.02, "growth_for_these_energies": {"favours_the_defect": "most", "chemical_potentials_from_elements_at_0_K_eV": {"Li": -2.13, "Zn": -1.66}, "in_equilibrium_with": ["the phases into which the crystal would decompose, in its place", "elemental Se", "solid ZnSe from the Materials Project", "solid Li₂Se from the Materials Project"]}}, "ground_state": {"method": "r²SCAN+rVV10", "program": "our DFT code", "energy_above_hull_meV_per_atom": 17, "magnetic_order": "none"}, "notes_on_the_results": {"notes": ["Aligned by the mean electrostatic potential, HSE06's valence-band top lies 0.29 eV below r²SCAN+rVV10's, and its conduction-band bottom 0.25 eV above r²SCAN+rVV10's, whose gap is 1.31 eV with the supercell's settings. Unless it is said below, a deep level stays put while those edges move, so its depth changes by that edge's shift.", "The level (0/−1) is shallow: no deeper state of its hole was found by a search that began in PBEsol, and a hydrogen-like model with a calculated band mass of 0.46 free-electron masses binds it by roughly 0.068 eV.", "At a charge of −1, it has 4 Se at 2.48 to 2.52 Å, where Zn had 4 Se at 2.44 to 2.48 Å.", "These energies put the crystal 17 meV per atom above its competing phases of other formulas, which is within the functional's error, so it is taken as level with them, which narrows the chemical potentials' range or fixes them.", "With the Fermi level at the valence-band top, the formation energy is 1.76 eV at a charge of +1. By these runs that charge is never stable, and in a larger cell the defect may not keep it.", "With the Fermi level less than 0.90 eV below the conduction-band bottom its energy is below zero, so it would form until it had pushed the Fermi level back.", "The remaining notes are on the crystal's structure and ground state.", "Another structure of this formula, one built by analogy in space group I-42d, lies 13 meV per atom below the crystal."]}, "run_times": {"this_property": ["Our DFT code, r²SCAN single point, 2 runs (8 atoms): 6 s (54 k-points) and 13 s (180 k-points) on 4 vCPUs (AMD EPYC).", "Our DFT code, r²SCAN single point with band energies, 3 runs (8 atoms): from 7 s (54 k-points, bands at 4 k-points) to 16 s (108 k-points, bands at 4 k-points) on 4 vCPUs (AMD EPYC), summing to 36 s.", "Our DFT code, HSE06 single point (8 atoms, 108 k-points): 83 s on 16 vCPUs (AMD EPYC).", "Our DFT code, r²SCAN DFPT Γ-point phonons, permittivity and Born charges with their ground state (8 atoms, 128 k-points, further k-points of its own for the field's response): 2.5 min on 16 vCPUs (AMD EPYC).", "pydefect, finite-size charge corrections, 9 runs: 2 s each on 4 vCPUs (AMD EPYC), summing to 18 s.", "Its runs, timed or not, include those on the perfect crystal, and any on an element, but not those behind its hull of competing phases."]}}